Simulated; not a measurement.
{"formula": "ThRhSb", "space_group": "F-43m", "property": "band gap under pressure", "method": {"name": "r²SCAN+rVV10, from cells of slightly less and more volume with the shape and atoms relaxed, at 0 K", "program": "dft", "known_error": "In our tests of r²SCAN on nine mostly stiff crystals without moments, the gap's dE/d ln V was on average 1.0 eV from the measured one and its dE/dP 7 meV per GPa, though a soft crystal's error per GPa can be many times that."}, "notes": ["The slopes leave out spin–orbit coupling, which can change them.", "The remaining notes are on the crystal's structure and ground state.", "Without spin–orbit coupling, a narrow gap in r²SCAN+rVV10 of a compound of Sb, Te, Hg or Tl can be too wide as well as too narrow."], "caution": "Some of these results are doubtful; see the notes after them.", "values": {"gap_slope_with_pressure_meV_per_GPa": 4.0, "gap_slope_with_log_volume_eV": -0.49, "least_direct_gap_slope_with_log_volume_eV": -0.71, "hydrostatic_bulk_modulus_GPa": 124}, "structure": {"cell": {"a": 6.679}, "sites": [["Th", "4a", 0, 0, 0], ["Rh", "4c", 0.25, 0.25, 0.25], ["Sb", "4b", 0.5, 0.5, 0.5]], "relaxed_in": "r²SCAN+rVV10", "starting_structure": "a calculated one from the Materials Project"}, "ground_state": {"method": "r²SCAN+rVV10", "program": "dft", "energy_above_hull_meV_per_atom": 0, "band_gap_eV": 0.9, "band_gap_with_spin_orbit_eV": 0.89, "magnetic_order": "none"}, "notes_on_the_results": {"notes": ["With 2% less and more volume (steps of 0.02 in ln V), and the shape and atoms relaxed, the pressure changes by +2.60 and −2.37 GPa, which is a bulk modulus of 124 GPa.", "The r²SCAN+rVV10 gap changes by +10 meV when squeezed and by −10 meV when stretched, so dE/d ln V is −0.49 eV and dE/dP is 4.0 meV per GPa.", "The least direct gap changes by +14 meV when squeezed and by −14 meV when stretched, so its dE/d ln V is −0.71 eV and its dE/dP is 5.7 meV per GPa.", "A slope of under 1 eV in the volume is within the method's error, so even its sign is unsure."]}, "run_times": {"this_property": ["r²SCAN+rVV10 relaxation in a fixed cell, 3 runs (3 atoms, 8×8×8 k-mesh, 1 step): 5 to 8 s each on 4 vCPUs (AMD EPYC), summing to 18 s.", "r²SCAN+rVV10 single point with band energies, 3 runs (3 atoms, 7×7×7 k-mesh, bands at 21 k-points): 6 to 7 s each on 4 vCPUs (AMD EPYC), summing to 20 s.", "Together these used 2.5 vCPU-minutes."]}}